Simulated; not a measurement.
{"formula": "Ca2Mg3Au2In", "space_group": "Cm", "property": "Bader charges", "method": {"name": "r²SCAN, with Bader's analysis of the density", "program": "our DFT code", "known_error": "In our tests on over 100 crystals, our DFT code's and VASP's mean charges of an element differed by 0.01 e in the median, and by about 0.3 e at most, in perchlorates, where our DFT code's match a calculation with all the electrons."}, "notes": ["Sites are numbered by element in the order of the structure's list, and are given only where an element's atoms differ by 0.05 e or more.", "A Bader charge is not an oxidation state: in a salt it's usually smaller, and in an alloy it also counts how the atoms share the space.", "Our own script averages the atoms' charges, and gives any maximum of the density on a bond between two like atoms of a non-metal or metalloid to those atoms.", "Electrons between the atoms, as in an electride, count as an atom's unless the density has a maximum there.", "The values leave out spin–orbit coupling."], "structure": {"cell": {"a": 10.587, "b": 4.354, "c": 8.226, "beta": 90.43}, "sites": [["Ca", "2a", 0, 0, 0], ["Ca", "2a", 0.1172, 0, 0.5061], ["Mg", "2a", 0.4014, 0, 0.6993], ["Mg", "2a", 0.4058, 0, 0.3106], ["Mg", "2a", 0.7142, 0, 0.1962], ["Au", "2a", 0.2898, 0, 0.0087], ["Au", "2a", 0.8315, 0, 0.5009], ["In", "2a", 0.6964, 0, 0.8062]], "relaxed_in": "r²SCAN", "starting_structure": "a calculated one from the Open Quantum Materials Database"}, "values": {"mean_charges_e": {"Ca": 1.36, "Mg": 1.13, "Au": -2.69, "In": -0.73}, "charges_of_unlike_sites_e": {"Mg1": 1.35, "Mg2": 1.08, "Mg3": 0.96, "Au1": -2.5, "Au2": -2.87}, "mean_basin_volumes_Å3": {"Ca": 15.6, "Mg": 12.5, "Au": 43.3, "In": 34.4}}, "ground_state": {"method": "r²SCAN", "program": "our DFT code", "energy_above_hull_meV_per_atom": 27, "magnetic_order": "none"}, "run_times": {"this_property": ["Our DFT code, r²SCAN single point with Bader charges (8 atoms, 450 k-points): 16 s on 16 vCPUs (AMD EPYC)."]}}